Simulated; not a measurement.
{"formula": "Sn3GeO8", "space_group": "Immm", "property": "point defect", "of": {"defect": "Sb on Sn's site", "site": ["Sn", "2a", 0, 0, 0]}, "method": {"name": "DD-RSH-CAM supercell at one k-point, with the atoms relaxed from where r²SCAN left them after a search in PBEsol, and corrected for its size, with r²SCAN's changes of energy in a larger supercell of 252 atoms", "program": "VASP 6.6.1, with our DFT code for the band gap and the permittivities, and pydefect 0.10.1 for the correction", "known_error": "Seventeen donors' levels were 0.19 eV from measured ones on average, but the six deeper than 0.1 eV were 0.4 off and the worst 1.7; those tests had no larger supercell and no relaxation in the hybrid."}, "notes": ["Only the nearest neighbours are listed, so longer bonds may be left out. An element's sites are numbered in the order in which the structure lists them.", "The remaining notes are on the crystal's structure and ground state.", "The gap of an oxide of Zn, Cd, In or tetravalent Sn in r²SCAN is often half the real one."], "caution": "Some of these results are doubtful; see the notes after them.", "structure": {"cell": {"a": 6.239, "b": 6.609, "c": 6.627}, "sites": [["Sn", "2a", 0, 0, 0], ["Sn", "4f", 0.2494, 0.5, 0], ["Ge", "2b", 0, 0.5, 0.5], ["O", "4g", 0, 0.3028, 0], ["O", "4h", 0, 0.2028, 0.5], ["O", "8m", 0.2675, 0, 0.1874]], "relaxed_in": "r²SCAN", "starting_structure": "an ordered model of a disordered alloy, made by putting other elements into a structure from the Materials Project or the Crystallography Open Database and relaxing it with the learned potential PET-OMat"}, "values": {"host_band_gap_eV": 4.2, "stable_charges": [1, 0], "transition_levels": [{"charges": "+1/0", "above_valence_band_eV": 4.18, "below_conduction_band_eV": 0.02, "kind": "shallow donor"}]}, "ground_state": {"method": "r²SCAN", "program": "our DFT code", "energy_above_hull_meV_per_atom": 35, "magnetic_order": "none"}, "notes_on_the_results": {"notes": ["Charges from +1 to −1 were calculated, in a supercell of 96 atoms whose images lie 11.2 Å apart. There, at one mean-value k-point, away from Γ, VASP relaxed 19 defect structures with PBEsol, and then, with r²SCAN, the best at each charge that the defect held. A relaxation stops, often at its first step in the second functional, once it is predicted to gain under 4 meV more in the first or 8 meV in the second, and that gain is counted. One that runs out of steps may have up to 50 meV left. The size correction (after Kumagai and Oba) uses a static permittivity of 10.2 to 13.8 by axis. Each of two sites of Sn had its own search through the charges. The numbers here are for the site Sn1, on which the defect costs least in r²SCAN, to within 0.05 eV, at a charge of +1.", "VASP then relaxed the perfect cell and two of the defect's structures in DD-RSH-CAM, on the same lattice. The perfect cell's atoms moved by up to 0.01 Å, which gained 0.06 eV, and the defect's structures were given the same moves beforehand. The valence-band top is the perfect cell's highest level, moved by r²SCAN's step from its k-point to the true top. The gap of 4.20 eV is DD-RSH-CAM's by our DFT code on r²SCAN's structure, plus the 0.04 eV by which relaxing widened it at the cell's k-point. These values leave out spin–orbit coupling, which hardly changes the ground state's gap. DD-RSH-CAM's share of exact exchange falls from 100% at short range to 24% at long range, which is the inverse of the crystal's electronic permittivity, and is half way between at 0.3 Å.", "With r²SCAN, VASP also relaxed the states that are stable or nearly so in a larger supercell, of 252 atoms whose images lie 14.6 Å apart, and corrected them likewise. That changed their energies by 0.00 eV at +1. DD-RSH-CAM wasn't run in that cell, and its energies at those charges are given the same changes.", "As the Fermi level rises through the gap, the defect's charge goes from +1 to 0. (+1/0) is shallow: no deeper state of its electron was found, and a hydrogen-like model with a calculated band mass of 0.23 free-electron masses binds it by roughly 0.02 eV. No negative state was found to be stable in the gap.", "Counting from the valence-band top, the study from r²SCAN's energies, in HSE06's gap of 2.9 eV, has (+1/0) shallow, about 0.02 eV from the conduction-band bottom by a hydrogen-like model.", "At a charge of +1, it has 6 O at 1.94 to 1.99 Å, where Sn had 6 O at 2.00 to 2.08 Å.", "In DD-RSH-CAM some of the charge is in a band at a charge of 0, so that state is left out.", "The defect's own relaxation in DD-RSH-CAM gained 0.04 eV at +1.", "At a charge of −1 the extra electrons spread widely from each of the search's usual starting structures that settled in PBEsol, whose conduction band lies too low. So four distorted starting structures were relaxed again at a k-point where that band lies 0.89 eV higher. None gave a settled structure with those electrons localised in the gap. A DX centre isn't ruled out.", "The levels on the other site are only for information, and are from r²SCAN's energies in the first supercell, counted from HSE06's valence-band top. On Sn2 it costs as much in mid-gap, and has (+1/0) shallow, about 0.02 eV from the conduction-band bottom by a hydrogen-like model.", "These further numbers aren't settled. A state at a charge of 0 isn't counted, since some of the charge is in a band. If it is counted, then by DD-RSH-CAM's own states, at +1 and 0, (+1/0) lies 0.43 eV inside the conduction band. The energy of so spread an electron depends on the cell. At its one k-point, the perfect crystal's lowest empty level lies 1.08 eV above the conduction-band bottom, and the electron gains up to 0.41 eV by exchange with itself.", "A shallow level's depth isn't the hybrid's own, since the model takes its mass and permittivity from the study in r²SCAN. In our tests on nine oxides of Zn, Cd or main-group metals, DD-RSH-CAM's gap was always wider than the measured one, by 0.7 eV on average. So this gap may be too wide, and levels may lie nearer one edge or both than is given."]}, "run_times": {"this_property": ["Our DFT code, r²SCAN DFPT permittivity and Born charges with their ground state (12 atoms, 108 k-points, further k-points of its own for the field's response): 31 s on 16 vCPUs (AMD EPYC).", "Our DFT code, RPA@r²SCAN dielectric matrix at one q-point with its ground state (12 atoms, 4 k-points, 1,226 empty bands, 150 eV screening cutoff): 13 s on 16 vCPUs (AMD EPYC).", "Our DFT code, DD-RSH-CAM single point (12 atoms, 4×4×4 k-mesh): 23 s on 16 vCPUs (AMD EPYC).", "Our DFT code, r²SCAN single point (12 atoms, 4×4×4 k-mesh): 4 s on 4 vCPUs (AMD EPYC).", "Our DFT code, HSE06 single point (12 atoms, 4×4×4 k-mesh): 16 s on 16 vCPUs (AMD EPYC).", "Our DFT code, r²SCAN single point with band energies (12 atoms, 5×5×5 k-mesh, bands at 4 k-points): 7 s on 4 vCPUs (AMD EPYC).", "Our DFT code, r²SCAN DFPT Γ-point phonons, permittivity and Born charges with their ground state (12 atoms, 108 k-points, further k-points of its own for the field's response): 29 s on 16 vCPUs (AMD EPYC).", "pydefect, finite-size charge corrections, 23 runs: 2 to 3 s each on 4 vCPUs, summing to 50 s.", "Its runs, timed or not, include those on the perfect crystal, and the semilocal search for the defect's structures."]}}